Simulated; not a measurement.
{"formula": "SrLaCu", "space_group": "Pmma", "property": "plasma frequency and Fermi velocity", "method": {"name": "r²SCAN", "program": "The DFT code and BoltzTraP2 26.3.1", "known_error": "In our tests on 28 metals, its plasma frequencies missed the measured ones by 13% in the median and were mostly too high, most of all in the magnets Fe and FeSn, at 1.7 and 2.6 times the measured."}, "notes": ["BoltzTraP2 interpolated the bands from 432 irreducible k-points. The sums over the Fermi surface are at 300 K, without spin–orbit coupling. The plasma frequency is Drude's, unscreened. All electrons are taken to have one mean free path λ, which isn't calculated. Correlations that make electrons heavier are left out.", "These are the figures of the magnetic order that is given, and can change much with that order."], "structure": {"cell": {"a": 4.37, "b": 3.95, "c": 12.579}, "sites": [["Sr", "2e", 0.25, 0, 0.1425], ["La", "2f", 0.25, 0.5, 0.6249], ["Cu", "2e", 0.25, 0, 0.4426]], "relaxed_in": "r²SCAN", "starting_structure": "a calculated one from the Alexandria database"}, "values": {"plasma_frequency_eV": 2.05, "rms_fermi_velocity_1e5_m_per_s": 2.74, "resistivity_times_mean_free_path_1e-16_ohm_m2": 35.4, "lowest_plasma_frequency_eV": 1.34, "highest_plasma_frequency_eV": 2.55, "resistivity_times_mean_free_path_along_best_axis_1e-16_ohm_m2": 23.1, "resistivity_times_mean_free_path_along_worst_axis_1e-16_ohm_m2": 68.1}, "ground_state": {"method": "r²SCAN", "program": "dft", "energy_above_hull_meV_per_atom": null, "magnetic_order": "antiferromagnetic"}, "notes_on_the_results": {"notes": ["The plasma frequency is 2.55 eV along a, 2.08 along b and 1.34 along c, with a root mean square of 2.05. On their own k-mesh, these sums have 0.77 states per eV and atom at the Fermi level.", "The resistivity times λ is 23.1 × 10⁻¹⁶ Ω m² along a, 37.2 along b and 68.1 along c, with a harmonic mean of 35.4.", "The remaining notes are on the crystal's structure and ground state.", "The spin density's absolute value adds up to 0.78 μB per formula unit, and the moments within atomic spheres, without their signs, to 0.04. Before it's relaxed, this state lies 4.9 meV per atom below the one without spin, and 4.9 on a finer k-mesh. Another pattern of the spins is too close in energy to rank, so the pattern is in doubt, and with it the bands near the Fermi level. DFT often gives a metal weak moments that the real one lacks, so this one's may not be real.", "The energy above the hull has no value, since the competing phases weren't searched for spins that no one atom holds, which could lower them too."]}, "run_times": {"this_property": ["r²SCAN single point with band energies, 5 runs (6 atoms, 392 k-points, spin-polarised): from 5.4 min (bands at 78 k-points) to 9.9 min (bands at 432 k-points) on 4 vCPUs (Intel Xeon), summing to 37 min.", "BoltzTraP2, band interpolation and Boltzmann transport, 3 runs (6 atoms, 10 bands): from 6 s (78 irreducible k-points) to 6 s (432 irreducible k-points) on 4 vCPUs (AMD EPYC), summing to 18 s.", "Together these used 2.5 vCPU-hours."]}}